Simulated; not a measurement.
{"formula": "BaThAs2", "space_group": "R-3m", "property": "spin–orbit splittings at the band edges", "method": {"name": "r²SCAN with spin–orbit coupling", "program": "dft", "known_error": "In our tests on 11 semiconductors with no atom heavier than tellurium, r²SCAN's split-off energies were typically 5% under the measured ones (in Carrier and Wei, arXiv:cond-mat/0403409), while its gaps are usually too narrow, and its spin splittings have had only one test against measurement (Sakano et al., arXiv:1205.3005)."}, "notes": ["The bands, and so the gap, were made self-consistent with spin–orbit coupling, with no atom moved.", "The crystal has an inversion, which with time reversal keeps every level twofold, so no band's spins are split.", "Coordinates of k are in the reciprocal axes of the conventional cell.", "The remaining notes are on the crystal's structure and ground state.", "With spin–orbit coupling a gap in r²SCAN+rVV10 is usually too narrow, so it needn't be nearer the real one than the gap without."], "caution": "The crystal's structure or ground state is in some doubt; see the notes after the results.", "structure": {"cell": {"a": 4.411, "c": 22.535}, "sites": [["Ba", "3a", 0, 0, 0], ["Th", "3b", 0, 0, 0.5], ["As", "6c", 0, 0, 0.2379]], "relaxed_in": "r²SCAN+rVV10", "starting_structure": "a calculated one from the Open Quantum Materials Database"}, "values": {"r²SCAN_gap_without_the_coupling_eV": 0.58, "r²SCAN_gap_with_the_coupling_eV": 0.46, "valence_top_at": "Γ", "conduction_bottom_at": "zone-boundary point k = (0, 0.5, 1)", "valence_split_off_energy_eV": 0.27, "valence_spin_splitting_meV": 0, "valence_spin_splitting_coefficient_α_eV_Å": 0, "conduction_spin_splitting_meV": 0, "conduction_spin_splitting_coefficient_α_eV_Å": 0}, "ground_state": {"method": "r²SCAN+rVV10", "program": "dft", "energy_above_hull_meV_per_atom": 0, "magnetic_order": "none"}, "notes_on_the_results": {"notes": ["Without the coupling, the valence edge at Γ has three levels within 167 meV. With it, the second pair of levels there lies 127 meV lower than the first, and the third 371 meV lower. That fits one threefold level which the crystal field has split, with a split-off energy of 273 meV, though the levels' orbitals weren't examined.", "Without the coupling, the conduction edge isn't a threefold level that lies clear of the other bands, so it gets no split-off energy.", "The remaining notes are on the crystal's structure and ground state.", "At its size, the gap in r²SCAN+rVV10 is typically 20 to 40% too narrow, by our tests, and can be under half the real one."]}, "run_times": {"this_property": ["r²SCAN single point, 2 runs (4 atoms): 4 s (75 k-points) and 7 s (338 k-points) on 4 vCPUs.", "r²SCAN single point with band energies, 2 runs (4 atoms, 196 k-points): 6 s (bands at 8 k-points) and 10 s (bands at 99 k-points) on 4 vCPUs (Intel Xeon).", "r²SCAN+SOC single point with band energies (4 atoms, 108 k-points, with a search for the band edges over many further k-points): 5 s on 16 vCPUs (AMD EPYC).", "Together these used 3.1 vCPU-minutes."]}}